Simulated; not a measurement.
{"formula": "La3Co2B2N3", "space_group": "I4/mmm", "property": "magnetic ground state among collinear orders", "method": {"name": "r²SCAN", "program": "dft", "known_error": "On metals of V to Ni other than oxides and halides in our tests, it told rightly whether a magnet has a net moment or is an antiferromagnet in 82 of 96, made strong magnets' net moments 14% too large on average, and gave moments to 13 of 22 that have no magnetic order. Its competing phases and elements may have used one too. Put on one zero, their energies agreed within 0.13 meV per atom in nine of ten, but about one magnetic run in fifty ended in another state."}, "notes": ["r²SCAN puts the magnetic metals Cr, Fe and Co too low in energy beside many of their compounds, so this crystal's energy above the hull may be too high."], "values": {"magnetic_order": "none", "kind_of_order_is_decided_in_this_method": true, "net_moment_μB_per_formula_unit": 0.0}, "structure": {"cell": {"a": 3.725, "c": 20.061}, "sites": [["La", "2a", 0, 0, 0], ["La", "4e", 0, 0, 0.3674], ["Co", "4d", 0, 0.5, 0.25], ["B", "4e", 0, 0, 0.2011], ["N", "2b", 0, 0, 0.5], ["N", "4e", 0, 0, 0.1271]], "relaxed_in": "r²SCAN", "starting_structure": "a calculated one from the Alexandria database"}, "ground_state": {"method": "r²SCAN", "program": "dft", "energy_above_hull_meV_per_atom": 23}, "notes_on_the_results": {"notes": ["No lower state came from starting with parallel or opposed spins."]}}